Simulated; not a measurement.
{"film": "amorphous SiO₂ of low density", "guest": "Be", "charge": "0", "method": "Plane-wave PAW DFT in our DFT code, at Γ, in fixed periodic cells with one added atom of the guest. Many starts were proposed by a learned potential, and r²SCAN found every structure here, with a cutoff of 330 eV, coarse grids and a held total spin. Energies are single points at those structures, with a free spin and the program's search for lower electronic states, in r²SCAN, r²SCAN+rVV10 and PBEsol at 570 eV, and in HSE06 and DD-PBE0 at 510 eV. (The cutoffs are smooth, and the program's warnings quote their upper ends, 10% higher.) Another method may prefer another site, spin or path than r²SCAN's. DD-PBE0 is PBE0 with 1/ε∞ of exact exchange, here 0.51. A full shell with a wide gap was tested for a magnetic state only in r²SCAN. There is no spin–orbit coupling, and no thermal or zero-point term. A cell's highest filled and lowest empty Kohn–Sham levels are given where they lie at the guest, shifted for its images, which can put them outside the gap.", "cells": "The film is modelled by 5 periodic cells, with no surface, which were chosen from 12 for a low energy and a wide gap. Each was built from chosen groups, with no dangling bond, by Wooten, Winer and Weaire's bond switching on our own rough springs, at a chosen 1.8 g/cm³, so its chemistry is assumed, and a deposited film has more defects. The learned potential PET-MAD-S 1.6 then relaxed each, with or without a brief anneal, and kept whichever of 60 or more local disturbances lowered it, and r²SCAN+rVV10 relaxed it to zero stress. This record uses 2 of them.", "check_against_measurements": "This film and charge haven't been checked. In the method's main check, which it missed, singly charged ions' barriers in SiO₂ and As₂Se₃ were about a quarter too low. Six looser comparisons were from 56% too low to 31% too high, and four disputed or doubtful measurements were missed by factors of 2 to 9.", "known_errors": "Cells' barriers scatter by a median 21% of their mean. A missed chain leaves a barrier too high, and a missed site too low. Searched twice as hard from another seed, 11 barriers under 2.8 eV moved by a mean of 7% (37% at worst). Higher ones are usually too high: 11 moved by a mean of 12% (39% at worst), mostly downwards. The RPA, at r²SCAN's structures, differed from 113 full shells' barriers by a mean of 4%, and VASP's r²SCAN from 14 barriers by 1%. In cells four times as large, 9 barriers at charge +1 moved by a mean of 1.4%, and 3 other saddles weren't found again. Real films have rarer and deeper traps, and other defects, than a few small cells do.", "film_alone": {"atoms_in_a_cell": {"Si": 36, "O": 72}, "density_g_per_cm3": 1.97, "r²SCAN_permittivity_at_Γ_as_a_median_of_three_cells": {"static": 3.31, "optical": 1.98}, "gap_at_Γ_eV": {"r²SCAN": 6.48, "r²SCAN+rVV10": 6.36, "PBEsol": 5.73, "HSE06": 7.53, "DD-PBE0": 10.99}}, "definitions": "A cell's barrier is the highest top on the lowest chain of hops found that takes the guest from its lowest site to a site at least 10 Å away, and counts from the lowest site. The search, in r²SCAN, pulled the guest from the low sites in many directions, ran elastic bands between some of them, converged the saddles that mattered, and relaxed to both sides of each. The other methods were run only at the first site and r²SCAN's one or two highest tops, so they can miss their own highest. It's that atom's own barrier, with no field and no other defect. The charge is the whole cell's, and the barrier has no correction for its images. The film's strain energy is that of its atoms as they stand, with the guest taken away, over the untouched film. Its lasting change compares the last site with the first, each emptied and relaxed. Two of the film's atoms count as bonded up to 0.33 Å over their covalent radii's sum, unless both are Si, Ge, B or P and they share two or more N, O or C neighbours. A bond is listed as broken or made only if their distance also changes by over 0.5 Å, and a metal's contacts with metals, Si or Ge aren't listed.", "this_charge's_mean_energy_over_the_stablest_at_mid-gap_eV": {"r²SCAN": 0.0, "HSE06": 0.0}, "mean_barrier_eV": {"r²SCAN": 3.37, "r²SCAN+rVV10": 3.34, "PBEsol": 3.07, "HSE06": 3.45, "DD-PBE0": 3.86}, "methods_spread_percent_of_r²SCAN's": 23, "methods_agree_on_the_cells'_order": true, "rates": {"about": "log₁₀ of the rate a second of such a move, from each method's mean barrier, with an assumed prefactor of 10¹³ a second, no field, and the film and the charge unchanged. An error of 0.2 eV is 1.5 powers of ten at 400 °C.", "100 °C": {"r²SCAN": -32.5, "r²SCAN+rVV10": -32.1, "PBEsol": -28.5, "HSE06": -33.6, "DD-PBE0": -39.1, "r²SCAN's_slowest_and_fastest_cells": [-32.7, -32.2]}, "400 °C": {"r²SCAN": -12.2, "r²SCAN+rVV10": -12.0, "PBEsol": -10.0, "HSE06": -12.8, "DD-PBE0": -15.9, "r²SCAN's_slowest_and_fastest_cells": [-12.3, -12.1]}}, "by_cell": {"cell 1": {"search": "6 paths that a learned potential proposed, 802 pulls (134 of them drawing together atoms of the film that had lost a bond) and 21 bands met 280 sites and 53 converged saddles, in 28,439 force calls, of which the last 7,160 gained little or nothing.", "barrier_eV": {"r²SCAN": 3.39, "r²SCAN+rVV10": 3.37, "PBEsol": 3.05, "HSE06": 3.46, "DD-PBE0": 3.91}, "r²SCAN": {"lowest_site": {"film's_bonds_changed": {"broken": {"Si–O": 1}}, "neighbours_Å": "O 1.45, O 1.70, Si 2.19", "guest's_Bader_charge_e": 1.7, "cell's_moment_μB": 0, "highest_filled_level": {"over_the_film's_valence_edge_eV": 1.93, "share_on_the_guest": 0.28}, "film's_strain_energy_eV": 5.82, "atoms_within_3.6_Å_of_the_guest_xyz": "O -0.69 1.23 0.33; O -0.21 -0.76 -1.51; Si 1.24 -1.51 0.99; Si 0.87 -2.09 -1.66; Si -0.56 2.50 1.27; O 1.70 -2.38 -0.33; Si -1.40 -0.51 -2.69; O 0.28 -2.56 1.83; O -1.74 1.06 -2.79; O 2.64 -1.32 1.81; O 0.82 2.69 2.08; O -2.23 -2.61 0.88"}, "highest_top": {"distance_from_the_lowest_site_Å": 2.3, "film's_bonds_changed_since_then": "none", "neighbours_Å": "O 1.71, O 1.81, Si 2.21", "guest's_Bader_charge_e": 1.71, "cell's_moment_μB": 0, "highest_filled_level": {"over_the_film's_valence_edge_eV": 3.06, "share_on_the_guest": 0.23}, "film's_strain_energy_eV": 5.76, "atoms_within_3.6_Å_of_the_guest_xyz": "O -0.70 1.56 0.14; O -0.77 -1.36 0.91; Si 1.76 -1.11 -0.73; O 1.33 1.12 -1.42; Si 0.69 2.35 -0.74; Si -0.24 -2.78 0.07; O 1.31 -2.71 -0.28; Si -2.35 2.01 0.11; Si -1.39 -1.59 2.44; O -1.28 -2.80 -1.18; O 3.21 -0.80 -0.01; O -3.14 0.79 0.81; O 1.55 3.07 0.44; O 2.35 -1.45 -2.22; O 2.89 1.18 1.70"}, "hops": [{"top_eV": 3.39, "neighbours_at_the_top_Å": "O 1.71, O 1.81, Si 2.21", "next_site_eV": 0.85, "neighbours_there_Å": "O 1.45, O 1.55, O 1.62", "guest_moves_Å": 3.6, "film's_largest_move_Å": 1.8, "lesser_sites_passed": 5}, {"top_eV": 3.38, "neighbours_at_the_top_Å": "O 1.48, O 1.89, Si 2.18", "next_site_eV": 1.48, "neighbours_there_Å": "O 1.51, O 1.70, Si 2.10", "guest_moves_Å": 4.7, "film's_largest_move_Å": 1.8, "lesser_sites_passed": 14}, {"top_eV": 3.23, "neighbours_at_the_top_Å": "O 1.41, O 1.54", "next_site_eV": 0.49, "neighbours_there_Å": "O 1.45, O 1.47, O 1.70", "guest_moves_Å": 2.7, "film's_largest_move_Å": 2.2, "lesser_sites_passed": 4}, {"top_eV": 3.34, "neighbours_at_the_top_Å": "O 1.42, O 1.62, O 1.87", "next_site_eV": 0.68, "neighbours_there_Å": "O 1.45, O 1.46, O 1.72", "guest_moves_Å": 4.8, "film's_largest_move_Å": 2.9, "lesser_sites_passed": 3}, {"top_eV": 2.86, "neighbours_at_the_top_Å": "O 1.41, O 1.59", "next_site_eV": 0.74, "neighbours_there_Å": "O 1.47, O 1.49, O 1.72", "guest_moves_Å": 4.1, "film's_largest_move_Å": 2.0, "lesser_sites_passed": 6}, {"top_eV": 2.92, "neighbours_at_the_top_Å": "O 1.41, O 1.66, O 2.12, O 2.20", "next_site_eV": 2.45, "neighbours_there_Å": "O 1.38, O 1.66, O 1.68", "guest_moves_Å": 2.8, "film's_largest_move_Å": 1.2}], "film's_bonds_changed_at_the_end": {"broken": {"Si–O": 4}, "made": {"Si–O": 4, "Si–Si": 1}}, "lasting_change_in_the_film_eV": 6.66}}, "cell 2": {"search": "14 paths that a learned potential proposed, 339 pulls (58 of them drawing together atoms of the film that had lost a bond) and 12 bands met 200 sites and 50 converged saddles, in 16,242 force calls, of which the last 7,534 gained little or nothing.", "barrier_eV": {"r²SCAN": 3.35, "r²SCAN+rVV10": 3.3, "PBEsol": 3.08, "HSE06": 3.44, "DD-PBE0": 3.8}, "r²SCAN": {"lowest_site": {"film's_bonds_changed": {"broken": {"Si–O": 1}}, "neighbours_Å": "O 1.46, O 1.56, O 1.63", "guest's_Bader_charge_e": 1.76, "cell's_moment_μB": 0, "highest_filled_level": {"over_the_film's_valence_edge_eV": 2.04, "share_on_the_guest": 0.01}, "film's_strain_energy_eV": 8.36, "atoms_within_3.6_Å_of_the_guest_xyz": "O 0.54 0.36 1.31; O 0.15 0.53 -1.46; O -1.02 -1.20 -0.42; Si -0.64 -1.11 -2.16; Si -2.24 -1.69 0.54; O 0.84 -1.90 -1.98; Si 0.79 -0.16 2.79; Si 1.33 1.29 -2.31; O -1.56 -1.75 1.99; O 2.08 2.36 -1.37; O -3.41 -0.57 0.53; O 1.38 -1.67 2.81"}, "highest_top": {"distance_from_the_lowest_site_Å": 5.3, "film's_bonds_changed_since_then": {"broken": {"Si–O": 2}, "made": {"Si–O": 1}}, "neighbours_Å": "O 1.56, O 1.58, O 1.65, O 1.67", "guest's_Bader_charge_e": 1.76, "cell's_moment_μB": 0, "highest_filled_level": {"over_the_film's_valence_edge_eV": 3.2, "share_on_the_guest": 0.0}, "lowest_empty_level": {"over_the_film's_valence_edge_eV": 5.76, "share_on_the_guest": 0.0}, "film's_strain_energy_eV": 11.98, "atoms_within_3.6_Å_of_the_guest_xyz": "O -0.58 -0.80 -1.20; O -0.28 -0.87 1.28; O 1.62 0.16 -0.29; O -0.58 1.56 -0.03; Si -0.29 -2.27 -0.82; Si 0.86 -0.87 2.42; Si 2.37 1.04 0.89; Si 0.67 2.64 -0.53; Si 1.74 0.49 -2.25; Si -2.18 1.94 0.24; O 1.81 0.45 2.30; O 1.21 2.12 -1.94; O 0.94 -3.03 -0.19; O 1.79 2.55 0.64; O -3.12 0.64 0.11; O 1.84 -2.16 2.17"}, "hops": [{"top_eV": 1.76, "neighbours_at_the_top_Å": "O 1.44, O 1.56, O 1.64", "next_site_eV": 0.61, "neighbours_there_Å": "O 1.45, O 1.51, O 1.71", "guest_moves_Å": 1.8, "film's_largest_move_Å": 2.1, "lesser_sites_passed": 2}, {"top_eV": 3.22, "neighbours_at_the_top_Å": "O 1.48, O 1.53, O 1.57", "next_site_eV": 0.33, "neighbours_there_Å": "O 1.46, O 1.54, O 1.55", "guest_moves_Å": 3.4, "film's_largest_move_Å": 2.3, "lesser_sites_passed": 1}, {"top_eV": 3.35, "neighbours_at_the_top_Å": "O 1.56, O 1.58, O 1.65, O 1.67", "next_site_eV": 0.74, "neighbours_there_Å": "O 1.45, O 1.46, O 1.65", "guest_moves_Å": 4.1, "film's_largest_move_Å": 2.7, "lesser_sites_passed": 2}, {"top_eV": 1.92, "neighbours_at_the_top_Å": "O 1.46, O 1.54, O 1.62", "next_site_eV": 0.52, "neighbours_there_Å": "O 1.49, O 1.54, O 1.62", "guest_moves_Å": 2.4, "film's_largest_move_Å": 3.4, "lesser_sites_passed": 1}, {"top_eV": 2.83, "neighbours_at_the_top_Å": "O 1.43, O 1.51", "next_site_eV": 1.28, "neighbours_there_Å": "O 1.46, O 1.80, Si 2.17", "guest_moves_Å": 2.0, "film's_largest_move_Å": 2.0, "lesser_sites_passed": 1}, {"top_eV": 3.03, "neighbours_at_the_top_Å": "O 1.43, O 1.58", "next_site_eV": 1.96, "neighbours_there_Å": "O 1.44, O 1.53, O 1.69", "guest_moves_Å": 3.3, "film's_largest_move_Å": 1.3, "lesser_sites_passed": 7}], "film's_bonds_changed_at_the_end": {"broken": {"Si–O": 2}, "made": {"Si–Si": 1, "Si–O": 1}}, "lasting_change_in_the_film_eV": 0.0}}}, "doubts": ["Some of these results are doubtful; see the notes after them."], "notes_on_the_results": {"doubts": ["In cell 1 the guest leaves the film damaged, so a lower way probably exists, which may be a collective one."]}, "run_times": ["further relaxations at one charge, in r²SCAN at the searches' cutoff, in our DFT code, 2 runs (109 atoms): 65 to 88 s each on one H100.", "a stretch of the search for hops, in r²SCAN at the searches' cutoff, in our DFT code, 4 runs (109 atoms): 466 to 2,535 s each on one H100.", "searches for saddles and their ends with a learned potential, and not DFT, 4 runs (109 atoms): 229 to 289 s each on one shared H100.", "saddles from proposed paths, in r²SCAN at the searches' cutoff, in our DFT code, 2 runs (109 atoms): 149 to 274 s each on one H100.", "single points in r²SCAN, with the search for lower states, in our DFT code, 7 runs (108 to 109 atoms): 54 to 1,157 s each on 8 vCPUs (AMD EPYC 9755).", "single points in r²SCAN, then r²SCAN+rVV10, then PBEsol, with the search for lower states, in our DFT code, 6 runs (109 atoms): 103 to 142 s each on 8 vCPUs (AMD EPYC 9755).", "single points in HSE06, then DD-PBE0, with the search for lower states, in our DFT code, 6 runs (109 atoms): 14 to 18 s each on one H100.", "relaxations of the film with the guest taken out, in r²SCAN at the searches' cutoff, in our DFT code, 2 runs (108 atoms): 289 to 347 s each on 4 vCPUs (AMD EPYC 9755)."]}